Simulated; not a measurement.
{"formula": "SrNbVO6", "space_group": "P3", "property": "Seebeck coefficient against doping and temperature", "of": {"carriers": "holes"}, "method": {"name": "Boltzmann equation at a constant relaxation time, on HSE06's bands with spin–orbit coupling, as our own script fitted them to its levels and r²SCAN's", "program": "The DFT code and BoltzTraP2 26.3.1", "known_error": "In our only tests with gaps over 1 eV in r²SCAN, on three oxides and TiCoSb, whose gaps reach 2.2 eV, it fell short of all 14 measured coefficients, typically by a third."}, "notes": ["BoltzTraP2 interpolated the bands from 116 k-points that symmetry leaves distinct, and misses further points near the edges by about 3 meV.", "Each mass is that of one parabolic band with as many holes and the same conductivity or Seebeck coefficient.", "The values without an axis are for grains of all orientations side by side.", "While one sign of carrier conducts, the coefficient depends on how the relaxation time changes with energy, and not on its length. The second set of values has scattering in proportion to the density of states, which in doped crystals missed measurements by more, nearly always falling short, and sometimes had the wrong sign.", "Doping only moves the Fermi level in the static crystal's bands, which is crude at 10²¹ per cm³. Phonon drag and polarons are left out, and whether the crystal can be so doped or so heated isn't calculated.", "The remaining notes are on the crystal's structure and ground state.", "In our tests on thirteen oxides of pentavalent V, the gap in r²SCAN was from 13% narrower than the measured one to 30% wider, and more often wider."], "caution": "Some of these results are doubtful; see the notes after them.", "structure": {"cell": {"a": 5.161, "c": 5.337}, "sites": [["Sr", "1a", 0, 0, 0], ["Nb", "1b", "1/3", "2/3", 0.4476], ["V", "1c", "2/3", "1/3", 0.5534], ["O", "3d", 0.3841, 0.0158, 0.2974], ["O", "3d", 0.3946, 0.3824, 0.704]], "relaxed_in": "r²SCAN", "starting_structure": "a calculated one from the Alexandria database"}, "values": {"net_doping_per_cm3": [1e+18, 1e+19, 1e+20, 1e+21], "seebeck_coefficient_microvolt_per_K": {"300 K": [790, 592, 395, 205], "600 K": [863, 665, 467, 270], "900 K": [896, 698, 500, 301]}, "seebeck_coefficient_with_scattering_by_density_of_states_microvolt_per_K": {"300 K": [693, 495, 300, 126], "600 K": [812, 614, 416, 225], "900 K": [869, 671, 473, 277]}, "seebeck_coefficient_by_axis_microvolt_per_K": {"a": {"300 K": [789, 591, 394, 204], "600 K": [863, 664, 466, 269], "900 K": [896, 698, 500, 302]}, "c": {"300 K": [792, 594, 397, 209], "600 K": [865, 667, 469, 271], "900 K": [896, 697, 499, 300]}}, "conductivity_over_relaxation_time_1e18_per_ohm_m_s": {"300 K": [0.0078, 0.078, 0.77, 7.0], "600 K": [0.0048, 0.048, 0.47, 4.5], "900 K": [0.0035, 0.035, 0.35, 3.4]}, "conductivity_over_relaxation_time_by_axis_1e18_per_ohm_m_s": {"a": {"300 K": [0.0091, 0.091, 0.9, 8.1], "600 K": [0.0055, 0.055, 0.55, 5.2], "900 K": [0.0041, 0.041, 0.41, 3.9]}, "c": {"300 K": [0.0052, 0.052, 0.51, 4.6], "600 K": [0.0032, 0.032, 0.32, 3.1], "900 K": [0.0024, 0.024, 0.24, 2.3]}}, "fermi_level_below_the_valence_band_top_eV": {"300 K": [-0.17, -0.11, -0.05, 0.01], "600 K": [-0.41, -0.29, -0.17, -0.05], "900 K": [-0.67, -0.49, -0.31, -0.13]}, "conductivity_mass_in_electron_masses": {"300 K": [3.6, 3.6, 3.7, 4.0], "600 K": [5.9, 5.9, 6.0, 6.2], "900 K": [8.0, 8.0, 8.0, 8.3]}, "seebeck_mass_in_electron_masses": {"300 K": [9.9, 9.9, 10, 10], "600 K": [8.8, 8.8, 8.8, 8.6], "900 K": [7.5, 7.5, 7.5, 7.4]}, "highest_power_factor_over_relaxation_time_1e10_W_per_m_K2_s": {"300 K": 29, "600 K": 33, "900 K": 31}, "doping_at_that_power_factor_per_cm3": {"300 K": 1e+21, "600 K": 1e+21, "900 K": 1e+21}, "seebeck_coefficient_at_that_power_factor_microvolt_per_K": {"300 K": 205, "600 K": 270, "900 K": 301}, "gap_of_these_bands_eV": 4.38}, "ground_state": {"method": "r²SCAN", "program": "dft", "energy_above_hull_meV_per_atom": 47, "magnetic_order": "none"}, "notes_on_the_results": {"notes": ["The bands are r²SCAN's, corrected by a fit to HSE06's own levels at 45 k-points. Near the edges the fit misses a point that is left out of it by about 4 meV, on average.", "The bands have a gap of 4.38 eV, against a gap of 3.23 eV in r²SCAN with spin–orbit coupling.", "Within 0.3 eV of their top, the valence bands have maxima at L (3 valleys), at a point near k = (0.52, −0.39, 0.08) (6 valleys, 0.02 eV lower), at Γ (one valley, in one spin–orbit branch, 0.07 eV lower), at Γ (one valley, 0.10 eV lower) and further off at other points. Here k is in the reciprocal axes of the conventional cell. Valleys with a barrier of under 15 meV between them count as one. Where the coupling parts the spins, a valley that is named for a point may lie beside it.", "The highest power factor is sought among the dopings of 10¹⁷ to 10²¹ per cm³ that give the coefficient the carriers' own sign, and leave the Fermi level within 0.5 eV of the gap. At 300, 600 and 900 K it is still rising at one of those limits."]}, "run_times": {"this_property": ["r²SCAN+SOC single point with band energies, 4 runs (9 atoms, 81 k-points): from 8 s (bands at 14 k-points) to 9 s (bands at 100 k-points) on 16 vCPUs (AMD EPYC), summing to 34 s.", "Gaussian-process model of a hybrid's correction to the bands, 3 runs: 1 to 2 s each on 4 vCPUs (AMD EPYC), summing to 4 s.", "HSE06+SOC single point with band energies, 2 runs (9 atoms, 4×4×4 k-mesh, light settings): 73 s (bands at 13 k-points) and 2.5 min (bands at 18 k-points) on 16 vCPUs (AMD EPYC).", "BoltzTraP2, band interpolation and Boltzmann transport (9 atoms, 20 bands, 116 irreducible k-points): 13 s on 4 vCPUs (AMD EPYC).", "BoltzTraP2, band interpolation and search for valleys (9 atoms, 20 bands, 116 irreducible k-points): 3 s on 4 vCPUs (AMD EPYC).", "Together these used 69 vCPU-minutes."]}}